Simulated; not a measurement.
{"formula": "Sr2Au3Zn4Bi", "space_group": "P-4m2", "property": "electric field gradients and quadrupole couplings", "method": {"name": "r²SCAN", "program": "dft", "known_error": "These runs use's own PAW data, which differ from the ground state's."}, "notes": ["Spin–orbit coupling is left out, which can move the gradients at and beside Au and Bi. In our tests it moved some heavy elements' by next to nothing, and Bi's in Bi₂Se₃ by over half."], "structure": {"cell": {"a": 4.625, "c": 10.511}, "sites": [["Sr", "2g", 0, 0.5, 0.2605], ["Au", "1a", 0, 0, 0], ["Au", "2g", 0, 0.5, 0.612], ["Zn", "1c", 0.5, 0.5, 0.5], ["Zn", "1d", 0, 0, 0.5], ["Zn", "2g", 0, 0.5, 0.852], ["Bi", "1b", 0.5, 0.5, 0]], "relaxed_in": "r²SCAN", "starting_structure": "a calculated one from the Alexandria database"}, "values": {"sites": {"Sr": {"Vzz_1e21_V_per_m2": -1.49, "asymmetry": 0.51, "isotope": "87Sr", "quadrupole_coupling_size_MHz": 11.0, "highest_NQR_line_MHz": 1.79}, "Au1": {"Vzz_1e21_V_per_m2": null}, "Au2": {"Vzz_1e21_V_per_m2": -11.4, "asymmetry": 0.17, "isotope": "197Au", "quadrupole_coupling_size_MHz": 151, "highest_NQR_line_MHz": 75.7}, "Zn1": {"Vzz_1e21_V_per_m2": 5.51, "asymmetry": 0.0, "isotope": "67Zn", "quadrupole_coupling_size_MHz": 16.3, "highest_NQR_line_MHz": 4.88}, "Zn2": {"Vzz_1e21_V_per_m2": 5.13, "asymmetry": 0.0, "isotope": "67Zn", "quadrupole_coupling_size_MHz": 15.1, "highest_NQR_line_MHz": 4.54}, "Zn3": {"Vzz_1e21_V_per_m2": -3.59, "asymmetry": 0.12, "isotope": "67Zn", "quadrupole_coupling_size_MHz": 10.6, "highest_NQR_line_MHz": 3.17}, "Bi": {"Vzz_1e21_V_per_m2": -53.8, "asymmetry": 0.0, "Vzz_axis": "along c", "isotope": "209Bi", "quadrupole_coupling_size_MHz": 549, "highest_NQR_line_MHz": 91.5}}}, "ground_state": {"method": "r²SCAN", "program": "dft", "energy_above_hull_meV_per_atom": 82, "magnetic_order": "none"}, "notes_on_the_results": {"notes": ["The gradients are for atoms at rest. Vzz is the tensor's principal value of largest size. A coupling is the size of eQVzz/h, for the isotope's tabulated quadrupole moment Q (Stone, IAEA, INDC(NDS)-0833, 2021, and for Bi arXiv:2503.19488). A site's number counts its element's sites in the structure's order.", "In 10²¹ V/m², Vzz comes out as +0.46 (asymmetry 0.00) at Au1. That isn't given as a value, since it changes much with the k-points.", "By Löwdin's projections in the DFT code, Bi's p orbital along the axis of Vzz holds 1.43 electrons, and the two across it 1.29 each on average. These counts move charge from anions to cations, so they compare only between sites with like neighbours, and to about 0.03 electron. In our tests an imbalance of under 0.2 electron followed the gradient poorly.", "The gradient at Au2 is less sure than the known error says. Those of linear gold(I) were 11 to 38% too small, and those of square-planar gold(III) up to 1.9 mm/s off, most of all where the measured one is near zero.", "At Sr, Au2, Zn1, Zn2 and Zn3, a coarser mesh of k-points may change the gradient by up to a quarter, or by 0.04 × 10²¹ V/m² where it is small."]}, "run_times": {"this_property": ["r²SCAN single point with electric field gradients (10 atoms, 1,800 k-points): 2.9 min on 4 vCPUs (Intel Xeon).", "r²SCAN single point with electric field gradients on a coarser k-mesh as a check (10 atoms, 784 k-points): 52 s on 4 vCPUs (Intel Xeon).", "r²SCAN single point (10 atoms, 384 k-points): 41 s on 4 vCPUs (AMD EPYC).", "Together these used 18 vCPU-minutes."]}}